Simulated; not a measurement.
{"formula": "FeP3O9", "space_group": "Cc", "property": "refractive index and optical absorption", "method": {"name": "r²SCAN+U by independent particles, moved to HSE06's gap, without excitons, local fields, phonons or spin–orbit coupling", "program": "dft", "known_error": "We have no test on magnets, and in our tests on 54 other crystals with direct gaps over 1.2 eV, it missed the refractive index measured below the gap by 3% on average."}, "notes": ["In a magnet one shift for all transitions is crude, and those within an ion's own shell, which colour many such crystals, are missing.", "The onsets share the error of HSE06's gap. In our tests on 44 magnetic insulators of 3d metals, HSE06 missed the measured gap, mostly an edge of absorption, by 0.7 eV on average, and was usually too wide.", "Coordinates of k are in the reciprocal axes of the conventional cell.", "The remaining notes are on the crystal's structure and ground state.", "In our tests on oxides, the gap in r²SCAN with a U missed measured ones by 0.5 eV on average, and was about as often too wide as too narrow.", "r²SCAN+U can choose the wrong magnetic order, or give one to a crystal that really has none."], "values": {"refractive_index_at_long_wavelengths": 1.67, "electronic_permittivity": 2.78, "refractive_index_at_589_nm": 1.69, "refractive_index_at_589_nm_by_polarisation": {"along b": 1.68, "at 58° from a": 1.69, "at 21° from c": 1.71}, "birefringence_at_long_wavelengths": 0.024, "birefringence_at_589_nm": 0.026, "abbe_number": 34, "onset_of_direct_absorption_at_1_per_μm_eV": 4.29, "onset_above_band_gap_eV": 0.02, "onset_of_direct_absorption_at_10_per_μm_eV": 4.39, "direct_absorption_at_589_nm_per_μm": 0, "efficiency_of_an_ideal_solar_cell_0.5_μm_thick_by_direct_absorption_percent": 0.0}, "structure": {"cell": {"a": 13.205, "b": 19.171, "c": 9.456, "beta": 126.96}, "sites": [["Fe", "4a", 0, 0.0786, 0], ["Fe", "4a", 0.0022, 0.4108, 0.0027], ["Fe", "4a", 0.4811, 0.2564, 0.9662], ["P", "4a", 0.1295, 0.1949, 0.3043], ["P", "4a", 0.131, 0.1365, 0.8134], ["P", "4a", 0.1442, 0.4728, 0.8358], ["P", "4a", 0.2245, 0.3552, 0.708], ["P", "4a", 0.2522, 0.3136, 0.256], ["P", "4a", 0.266, 0.0206, 0.7769], ["P", "4a", 0.3479, 0.1379, 0.6556], ["P", "4a", 0.352, 0.1989, 0.1529], ["P", "4a", 0.3627, 0.469, 0.6765], ["O", "4a", 0.0184, 0.2132, 0.3006], ["O", "4a", 0.0314, 0.1084, 0.8261], ["O", "4a", 0.0477, 0.4644, 0.8683], ["O", "4a", 0.0883, 0.1688, 0.6427], ["O", "4a", 0.1004, 0.1622, 0.1405], ["O", "4a", 0.1265, 0.4691, 0.2187], ["O", "4a", 0.1294, 0.3073, 0.565], ["O", "4a", 0.1329, 0.3365, 0.0843], ["O", "4a", 0.1511, 0.0141, 0.1232], ["O", "4a", 0.1523, 0.401, 0.761], ["O", "4a", 0.2168, 0.1435, 0.4647], ["O", "4a", 0.2163, 0.1912, 0.9675], ["O", "4a", 0.2209, 0.26, 0.3548], ["O", "4a", 0.232, 0.0772, 0.8652], ["O", "4a", 0.2622, 0.4079, 0.6158], ["O", "4a", 0.2813, 0.4763, 0.021], ["O", "4a", 0.3329, 0.0625, 0.709], ["O", "4a", 0.3348, 0.2712, 0.2159], ["O", "4a", 0.3383, 0.3672, 0.3875], ["O", "4a", 0.3399, 0.3254, 0.8723], ["O", "4a", 0.3546, 0.1903, 0.7773], ["O", "4a", 0.3654, 0.0225, 0.4297], ["O", "4a", 0.3743, 0.1428, 0.2775], ["O", "4a", 0.3958, 0.5013, 0.3451], ["O", "4a", 0.4514, 0.21, 0.1268], ["O", "4a", 0.4544, 0.1377, 0.6417], ["O", "4a", 0.4718, 0.4462, 0.6792]], "relaxed_in": "r²SCAN+U (U = 2.5 eV on Fe)", "starting_structure": "a measured one from the Crystallography Open Database"}, "ground_state": {"method": "r²SCAN+U", "program": "dft", "energy_above_hull_meV_per_atom": 0, "magnetic_order": "antiferromagnetic"}, "notes_on_the_results": {"notes": ["Every transition is moved up by 1.17 eV, which makes the least direct gap 4.28 eV, as in HSE06. That is also its band gap, to within 0.02 eV.", "The transition across r²SCAN+U's least direct gap, at the zone-boundary point k = (0, 0, 0.5), is weak: its Kane energy 2|p|²/m is 0.15 eV, as a mean over polarisations. That is summed over the 7 transitions within about 0.03 eV of the lowest. No transition at that point up to 3.0 eV higher has a mean Kane energy of 1 eV.", "The polarisations' onsets lie close together: their spread, from where one reaches 1 per μm to where all do, is 0.05 eV.", "Up to 11 eV, the mean ε₂, smoothed, has a peak of 1.4 at 4.8 eV."]}, "run_times": {"this_property": ["HSE06 single point with band energies (78 atoms, 6 k-points, bands at 4 k-points, spin-polarised): 3.1 min on 32 vCPUs (AMD EPYC).", "r²SCAN+U single point with independent-particle optics (78 atoms, 45 k-points, 243 empty bands, spin-polarised): 64 min on 32 vCPUs (AMD EPYC).", "r²SCAN+U single point with independent-particle optics (78 atoms, 45 k-points, 1 k-point for the optics, 146 empty bands, spin-polarised): 13 min on 16 vCPUs (AMD EPYC).", "Together these used 39 vCPU-hours."]}}